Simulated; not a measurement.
{"material": "amorphous Er₀.₅Mg₀.₅O₀.₉₁N₀.₂₃ on monolayer WSe₂", "family": "amorphous insulators on monolayer channels", "design": {"channel": "WSe2", "host": "Er", "guest": "Mg", "share": 0.5, "nitrogen": 0.2}, "what": "one periodic stack of amorphous Er₀.₅Mg₀.₅O₀.₉₁N₀.₂₃ and monolayer WSe₂, with two interfaces", "formula": "Er31Mg31W12H8N15O59Se24", "method": "A stack is periodic, with one perfect trigonal prismatic sheet of 12 formula units between the two faces of a film of the insulator. The film was melted and quenched alone by the learned potential PET-MAD, with every mass set to 25 u, and four hydrogens on each face, which extra anions balance (two H₂O in an oxide). Restraints kept it within 21 Å, the anions apart, and each hydrogen on an anion near its face. That potential, with D3's dispersion, laid the sheet on the film and set the stack's height. Then r²SCAN+rVV10 relaxed its atoms for up to about eight steps at Γ, and r²SCAN at one other k-point lined up the sheet and the film's middle by the potentials at their atoms. The insulator's edges are medians over 6 cells of the glass alone, which PET-MAD quenched and r²SCAN relaxed. They are from PBE0 with 1/ε∞ of exact exchange, in one snapshot of PET-MAD's zero-point and 300 K vibrations. The sheet is cut from the 2H crystal, as r²SCAN+rVV10 relaxes that. Its edges are the free sheet's in HSE06, each moved as spin–orbit coupling moves r²SCAN's. The code is our DFT code, but for the crystal, the spin–orbit shifts and the glass's ε∞, which are VASP's.", "check_against_measurements": {"summary": "This method failed its check, against 20 barriers for holes by photoemission on MoS₂ and WS₂ of one or more layers. A change of insulator was 1.31 eV off (root mean square), where 0.5 was allowed and predicting no change gives 1.28. The values were 1.0 eV off, and the worst, one each of TiO₂ and ZnO, 2.5 eV. Three changes of channel on silica were 0.95 eV off, against 0.57. Six conduction edges by internal photoemission were from 0.4 eV too low to 1.4 eV too high. These figures are from before hydrogen was tethered to the anions in the melt. The channel's gap, which the barrier for electrons subtracts, is unchecked, as are the density, the permittivity and the bonds.", "properties": {}}, "known_limit": "Where our DFT code holds a lanthanide's 4f shell in the core, it uses pslibrary's PAW files with an added f projector. That projector was set by agreement with VASP, so a repeat in VASP isn't wholly independent.", "caveats": ["The barriers rest on the dipoles of the film's faces, which the potential and the assumed amount of hydrogen set, and the standard errors leave that out. The potential feels no long-range field, and nothing keeps a film unpolarised. So a stack's barriers are for the film's middle, between faces whose own can differ by 2 eV. An insulator that is grown on a sheet may meet it quite differently, and its screening of the sheet's gap isn't included.", "A stack has a gap if r²SCAN gives it over 0.3 eV at its one k-point. The others are averaged in, and the mean is unsound if they are the majority.", "The learned potential treated Er as Y. DFT has Er with its 4f shell in the core, so the edges leave out any 4f levels.", "By our own rule, a cell is partly crystallised if its cations' strongest Bragg peak is over half a perfect crystal's. Glassy ones have 0.15 to 0.4 of it, and some lie between.", "The hybrid's gaps of these glasses can miss those of real films by about 2 eV either way. Silica's is 9.9 eV against a measured 8.9 (Afanas'ev and Stesmans, 2000).", "The quick quench leaves defects in some films, such as molecules of water, or silicon with under four anions."], "this_stack": {"electron_barrier_ev": 2.12, "hole_barrier_ev": -0.016, "r2scan_gap_at_one_k_point_ev": 0.665}, "mean_of_all_stacks": {"electron_barrier_ev": 2.204, "hole_barrier_ev": -0.1, "percent_with_a_gap": 87.5}, "partly_crystallised": false, "strongest_bragg_peak_of_the_cations": 0.302, "closest_pair_across_without_hydrogen": {"atoms": "Se–Mg", "angstrom": 2.89}, "hydrogens_on_no_anion": 0, "oxygens_with_two_or_more_hydrogens": 0, "quench_ps": 15.3, "structure_from_learned_potential": {"lattice_angstrom": [[11.424, 0.0, 0.0], [-5.712, 9.894, 0.0], [0.0, 0.0, 25.991]], "sites_fractional": [["W", 0.1264, 0.6591, 0.0572], ["Se", 0.7927, 0.3245, 0.992], ["Se", 0.7904, 0.3261, 0.1183], ["W", 0.2926, 0.9906, 0.0572], ["Se", 0.9612, 0.6596, 0.992], ["Se", 0.959, 0.6574, 0.1212], ["W", 0.1273, 0.1571, 0.0569], ["Se", 0.7934, 0.8237, 0.9926], ["Se", 0.7927, 0.8237, 0.1213], ["W", 0.2924, 0.4927, 0.0577], ["Se", 0.9567, 0.1537, 0.9945], ["Se", 0.9596, 0.1555, 0.1187], ["W", 0.4594, 0.8247, 0.057], ["Se", 0.1263, 0.4928, 0.9933], ["Se", 0.124, 0.4906, 0.1215], ["W", 0.4606, 0.3258, 0.0568], ["Se", 0.1267, 0.9912, 0.9931], ["Se", 0.1267, 0.9915, 0.1214], ["W", 0.6268, 0.6581, 0.0567], ["Se", 0.2928, 0.3264, 0.9944], ["Se", 0.2933, 0.325, 0.1211], ["W", 0.7896, 0.9872, 0.057], ["Se", 0.4591, 0.6576, 0.9931], ["Se", 0.4606, 0.6587, 0.1211], ["W", 0.6249, 0.1568, 0.056], ["Se", 0.2931, 0.8247, 0.9929], ["Se", 0.2935, 0.8247, 0.1215], ["W", 0.7932, 0.4935, 0.0557], ["Se", 0.4577, 0.158, 0.993], ["Se", 0.4601, 0.1585, 0.1207], ["W", 0.9598, 0.8245, 0.057], ["Se", 0.6258, 0.4917, 0.9921], ["Se", 0.627, 0.4919, 0.1206], ["W", 0.959, 0.3249, 0.0564], ["Se", 0.6253, 0.9897, 0.9924], ["Se", 0.6259, 0.9919, 0.121], ["O", 0.1197, 0.8004, 0.5364], ["O", 0.5413, 0.1679, 0.5167], ["Er", 0.0181, 0.4089, 0.8362], ["Er", 0.2393, 0.325, 0.7659], ["O", 0.753, 0.0774, 0.5314], ["O", 0.4087, 0.0895, 0.6759], ["O", 0.5689, 0.3901, 0.3128], ["N", 0.9641, 0.7838, 0.6326], ["Mg", 0.9413, 0.129, 0.8494], ["Er", 0.4702, 0.9127, 0.3629], ["O", 0.5407, 0.3371, 0.7852], ["O", 0.8183, 0.9071, 0.6925], ["N", 0.7111, 0.5819, 0.4037], ["Mg", 0.0656, 0.9644, 0.8069], ["Mg", 0.8054, 0.1511, 0.2818], ["O", 0.5552, 0.1229, 0.8751], ["O", 0.9699, 0.0594, 0.5769], ["Er", 0.3838, 0.6005, 0.4396], ["O", 0.909, 0.1988, 0.6617], ["Mg", 0.5267, 0.465, 0.8336], ["O", 0.6594, 0.0081, 0.3178], ["N", 0.7035, 0.1868, 0.7312], ["O", 0.8309, 0.4853, 0.7535], ["Mg", 0.5745, 0.1848, 0.4433], ["O", 0.1786, 0.2071, 0.3618], ["Er", 0.3738, 0.2297, 0.3367], ["O", 0.3253, 0.7741, 0.7319], ["O", 0.9313, 0.583, 0.3228], ["O", 0.3748, 0.3232, 0.7033], ["Mg", 0.1294, 0.3511, 0.3422], ["N", 0.0157, 0.8002, 0.7569], ["Er", 0.7735, 0.0106, 0.6152], ["Er", 0.5083, 0.98, 0.7169], ["O", 0.239, 0.5937, 0.5023], ["O", 0.6574, 0.7958, 0.5881], ["N", 0.1667, 0.9181, 0.8623], ["N", 0.7731, 0.5186, 0.5379], ["Mg", 0.8061, 0.523, 0.4622], ["Mg", 0.8827, 0.7134, 0.3527], ["O", 0.145, 0.4779, 0.2863], ["O", 0.4122, 0.8004, 0.8403], ["Er", 0.8282, 0.3474, 0.6768], ["O", 0.0287, 0.2645, 0.7809], ["Mg", 0.5162, 0.4209, 0.432], ["O", 0.3339, 0.1618, 0.5777], ["Er", 0.9188, 0.0423, 0.495], ["Er", 0.126, 0.6717, 0.375], ["Er", 0.6948, 0.2772, 0.8053], ["O", 0.4285, 0.0397, 0.7883], ["O", 0.1705, 0.5032, 0.3964], ["O", 0.3764, 0.0403, 0.341], ["Er", 0.0993, 0.9691, 0.5827], ["Mg", 0.2718, 0.9997, 0.4086], ["Mg", 0.6516, 0.4784, 0.7319], ["Mg", 0.5809, 0.9846, 0.832], ["Er", 0.6338, 0.6373, 0.5268], ["Mg", 0.476, 0.7909, 0.5944], ["Er", 0.0394, 0.4487, 0.4669], ["Mg", 0.326, 0.6347, 0.7878], ["O", 0.2397, 0.1348, 0.7891], ["O", 0.8375, 0.8147, 0.4884], ["O", 0.8465, 0.9861, 0.4109], ["Mg", 0.2891, 0.3845, 0.8882], ["Mg", 0.3181, 0.1862, 0.6514], ["N", 0.5396, 0.5124, 0.5992], ["Mg", 0.6518, 0.4237, 0.6006], ["Er", 0.8998, 0.6243, 0.8184], ["Mg", 0.2675, 0.7801, 0.5035], ["N", 0.5025, 0.6728, 0.2663], ["O", 0.7569, 0.5117, 0.6631], ["Er", 0.0213, 0.8236, 0.4645], ["Mg", 0.7079, 0.7934, 0.4219], ["O", 0.0024, 0.6195, 0.4455], ["O", 0.6009, 0.033, 0.4262], ["Mg", 0.1905, 0.5016, 0.5732], ["Er", 0.7423, 0.4128, 0.358], ["Mg", 0.5821, 0.9419, 0.4942], ["Er", 0.5657, 0.5769, 0.3318], ["O", 0.4313, 0.89, 0.5431], ["O", 0.0288, 0.5549, 0.6607], ["O", 0.3961, 0.4454, 0.3795], ["O", 0.8124, 0.3061, 0.3136], ["O", 0.1368, 0.6149, 0.8132], ["Er", 0.2218, 0.2594, 0.4427], ["Mg", 0.2109, 0.9095, 0.3068], ["Er", 0.2267, 0.829, 0.792], ["O", 0.6047, 0.6219, 0.7126], ["Er", 0.838, 0.1025, 0.7456], ["Mg", 0.3613, 0.1513, 0.5033], ["O", 0.7836, 0.144, 0.8316], ["Mg", 0.3719, 0.3717, 0.5613], ["O", 0.6263, 0.9109, 0.7692], ["Er", 0.4847, 0.0749, 0.5957], ["O", 0.0135, 0.2438, 0.453], ["N", 0.406, 0.4428, 0.4882], ["Mg", 0.2151, 0.623, 0.6851], ["O", 0.951, 0.1781, 0.3285], ["N", 0.0771, 0.8634, 0.3738], ["Mg", 0.0688, 0.2061, 0.63], ["Er", 0.9899, 0.0102, 0.3451], ["O", 0.7062, 0.6207, 0.8173], ["O", 0.1271, 0.0829, 0.6591], ["Er", 0.4035, 0.5099, 0.6636], ["O", 0.2967, 0.8366, 0.4275], ["Mg", 0.0049, 0.9156, 0.6942], ["N", 0.8969, 0.2536, 0.2189], ["O", 0.3594, 0.4891, 0.8232], ["N", 0.1453, 0.0533, 0.4837], ["O", 0.9018, 0.975, 0.8064], ["N", 0.4122, 0.2101, 0.4241], ["Er", 0.8124, 0.1572, 0.3939], ["Er", 0.971, 0.6218, 0.5837], ["Er", 0.9609, 0.4542, 0.2629], ["O", 0.8519, 0.4352, 0.8563], ["O", 0.3212, 0.6364, 0.6229], ["O", 0.9908, 0.4305, 0.5513], ["Er", 0.7362, 0.7018, 0.644], ["N", 0.7831, 0.3317, 0.4373], ["O", 0.7945, 0.8051, 0.3229], ["Mg", 0.4054, 0.1793, 0.744], ["Mg", 0.649, 0.839, 0.3041], ["O", 0.2649, 0.5066, 0.7254], ["Mg", 0.9487, 0.6474, 0.6995], ["Er", 0.7253, 0.7914, 0.7692], ["Mg", 0.3174, 0.6429, 0.2802], ["O", 0.2273, 0.3631, 0.6038], ["O", 0.2739, 0.7736, 0.3108], ["O", 0.564, 0.9582, 0.6372], ["Er", 0.3616, 0.1281, 0.857], ["O", 0.4185, 0.3262, 0.8849], ["N", 0.088, 0.2953, 0.8872], ["O", 0.6816, 0.2649, 0.6097], ["O", 0.1618, 0.0362, 0.2768], ["O", 0.5333, 0.7455, 0.3715], ["Er", 0.7677, 0.287, 0.5325], ["O", 0.5684, 0.7623, 0.4773], ["H", 0.5164, 0.6587, 0.2285], ["H", 0.155, 0.0514, 0.2408], ["H", 0.8362, 0.2291, 0.1876], ["H", 0.9792, 0.2494, 0.2069], ["H", 0.6089, 0.1583, 0.9058], ["H", 0.0633, 0.2922, 0.925], ["H", 0.137, 0.8826, 0.8987], ["H", 0.3699, 0.7724, 0.8735]]}, "structure_after_r2scan": {"lattice_angstrom": [[11.424, 0.0, 0.0], [-5.712, 9.894, 0.0], [0.0, 0.0, 25.991]], "sites_fractional": [["W", 0.0659, 0.6297, 0.0521], ["Se", 0.7333, 0.2966, 0.9877], ["Se", 0.7309, 0.295, 0.1149], ["W", 0.2324, 0.9625, 0.0519], ["Se", 0.8996, 0.63, 0.9874], ["Se", 0.8995, 0.6294, 0.1165], ["W", 0.0658, 0.1279, 0.0521], ["Se", 0.7323, 0.7945, 0.9878], ["Se", 0.7325, 0.7954, 0.1166], ["W", 0.2328, 0.4632, 0.0525], ["Se", 0.898, 0.127, 0.9879], ["Se", 0.8987, 0.1273, 0.1156], ["W", 0.3994, 0.7954, 0.0519], ["Se", 0.0664, 0.464, 0.988], ["Se", 0.066, 0.4632, 0.1162], ["W", 0.4024, 0.2965, 0.0527], ["Se", 0.0656, 0.9623, 0.9874], ["Se", 0.0663, 0.9624, 0.1166], ["W", 0.5661, 0.6281, 0.0524], ["Se", 0.236, 0.2961, 0.9898], ["Se", 0.2332, 0.2956, 0.1165], ["W", 0.7313, 0.9608, 0.0519], ["Se", 0.3994, 0.6279, 0.9877], ["Se", 0.3995, 0.6294, 0.1166], ["W", 0.5648, 0.1274, 0.0513], ["Se", 0.2327, 0.7958, 0.9876], ["Se", 0.2331, 0.7961, 0.1162], ["W", 0.7327, 0.4638, 0.0519], ["Se", 0.3986, 0.1293, 0.9874], ["Se", 0.3998, 0.128, 0.1163], ["W", 0.8997, 0.7961, 0.0522], ["Se", 0.5666, 0.4625, 0.9876], ["Se", 0.5673, 0.4631, 0.1172], ["W", 0.8999, 0.2957, 0.0518], ["Se", 0.5655, 0.961, 0.9871], ["Se", 0.5655, 0.962, 0.1162], ["O", 0.142, 0.8132, 0.5406], ["O", 0.5654, 0.1847, 0.5202], ["Er", 0.0329, 0.4179, 0.8313], ["Er", 0.2505, 0.3322, 0.7611], ["O", 0.7748, 0.0818, 0.5314], ["O", 0.4293, 0.1, 0.675], ["O", 0.5984, 0.4035, 0.3185], ["N", 0.9843, 0.7919, 0.6347], ["Mg", 0.9529, 0.1366, 0.8445], ["Er", 0.4757, 0.9283, 0.3645], ["O", 0.5562, 0.3402, 0.7864], ["O", 0.8338, 0.9132, 0.6905], ["N", 0.727, 0.5839, 0.4105], ["Mg", 0.0838, 0.9732, 0.807], ["Mg", 0.8193, 0.1616, 0.2854], ["O", 0.573, 0.1379, 0.8724], ["O", 0.9885, 0.0642, 0.5784], ["Er", 0.3951, 0.6057, 0.4401], ["O", 0.9211, 0.2032, 0.661], ["Mg", 0.5381, 0.4701, 0.8321], ["O", 0.6691, 0.016, 0.3205], ["N", 0.7179, 0.1963, 0.7299], ["O", 0.8451, 0.4897, 0.753], ["Mg", 0.5965, 0.1944, 0.4477], ["O", 0.1979, 0.2027, 0.3642], ["Er", 0.4025, 0.2469, 0.3437], ["O", 0.3407, 0.7857, 0.7309], ["O", 0.9487, 0.5894, 0.3316], ["O", 0.3968, 0.3363, 0.703], ["Mg", 0.1492, 0.35, 0.3456], ["N", 0.0349, 0.8047, 0.7586], ["Er", 0.793, 0.0119, 0.6164], ["Er", 0.5227, 0.9894, 0.7154], ["O", 0.2571, 0.6051, 0.5027], ["O", 0.6757, 0.8016, 0.5875], ["N", 0.1944, 0.939, 0.8625], ["N", 0.7984, 0.5568, 0.5424], ["Mg", 0.8254, 0.53, 0.4691], ["Mg", 0.895, 0.7172, 0.3602], ["O", 0.1732, 0.479, 0.2919], ["O", 0.4306, 0.8067, 0.8388], ["Er", 0.8435, 0.3544, 0.6757], ["O", 0.0409, 0.2718, 0.7775], ["Mg", 0.5339, 0.4304, 0.4362], ["O", 0.3484, 0.1615, 0.5787], ["Er", 0.9449, 0.055, 0.4965], ["Er", 0.1467, 0.6896, 0.3832], ["Er", 0.7141, 0.2873, 0.8033], ["O", 0.4417, 0.0435, 0.7865], ["O", 0.1852, 0.5139, 0.3989], ["O", 0.3733, 0.047, 0.3399], ["Er", 0.1183, 0.9772, 0.5862], ["Mg", 0.2765, 0.0124, 0.4113], ["Mg", 0.6612, 0.4823, 0.7299], ["Mg", 0.5923, 0.9938, 0.8281], ["Er", 0.6518, 0.6473, 0.5279], ["Mg", 0.4969, 0.8022, 0.5953], ["Er", 0.0566, 0.4566, 0.4683], ["Mg", 0.3429, 0.6417, 0.7859], ["O", 0.2565, 0.1493, 0.789], ["O", 0.8618, 0.833, 0.4907], ["O", 0.8644, 0.0009, 0.4153], ["Mg", 0.2916, 0.3787, 0.8831], ["Mg", 0.3376, 0.1971, 0.6512], ["N", 0.555, 0.5189, 0.5991], ["Mg", 0.6721, 0.4335, 0.5988], ["Er", 0.9054, 0.6275, 0.815], ["Mg", 0.2886, 0.793, 0.5062], ["N", 0.5238, 0.67, 0.2694], ["O", 0.7728, 0.5178, 0.663], ["Er", 0.0404, 0.8316, 0.4704], ["Mg", 0.7461, 0.8028, 0.4255], ["O", 0.0212, 0.6283, 0.452], ["O", 0.6174, 0.0425, 0.4263], ["Mg", 0.2094, 0.5108, 0.5736], ["Er", 0.7633, 0.4224, 0.3662], ["Mg", 0.6045, 0.9439, 0.4924], ["Er", 0.5853, 0.5813, 0.3351], ["O", 0.4576, 0.9026, 0.543], ["O", 0.0451, 0.5603, 0.6605], ["O", 0.4126, 0.4496, 0.3811], ["O", 0.8422, 0.3138, 0.3277], ["O", 0.1595, 0.6227, 0.8131], ["Er", 0.2402, 0.2676, 0.4447], ["Mg", 0.2055, 0.9067, 0.3099], ["Er", 0.2425, 0.8333, 0.7921], ["O", 0.6233, 0.6329, 0.7098], ["Er", 0.8491, 0.1101, 0.7431], ["Mg", 0.3798, 0.1576, 0.5049], ["O", 0.7944, 0.1496, 0.8285], ["Mg", 0.3879, 0.3801, 0.5619], ["O", 0.6414, 0.9194, 0.7654], ["Er", 0.5077, 0.0864, 0.5964], ["O", 0.0385, 0.2551, 0.4546], ["N", 0.4142, 0.447, 0.489], ["Mg", 0.2331, 0.6329, 0.684], ["O", 0.9673, 0.1778, 0.3294], ["N", 0.0838, 0.8667, 0.3808], ["Mg", 0.0846, 0.2134, 0.6307], ["Er", 0.0019, 0.0141, 0.3505], ["O", 0.7176, 0.6284, 0.8136], ["O", 0.146, 0.0925, 0.6611], ["Er", 0.4246, 0.5213, 0.6627], ["O", 0.3112, 0.8554, 0.4307], ["Mg", 0.0214, 0.9224, 0.6957], ["N", 0.8951, 0.2853, 0.2226], ["O", 0.3663, 0.4861, 0.82], ["N", 0.1669, 0.063, 0.4828], ["O", 0.9174, 0.9822, 0.8022], ["N", 0.4377, 0.2209, 0.4258], ["Er", 0.8293, 0.1653, 0.3963], ["Er", 0.9924, 0.6344, 0.585], ["Er", 0.9918, 0.4659, 0.2789], ["O", 0.8715, 0.4453, 0.8541], ["O", 0.3421, 0.6461, 0.6228], ["O", 0.0068, 0.4373, 0.5517], ["Er", 0.7554, 0.7051, 0.6419], ["N", 0.8059, 0.3398, 0.4444], ["O", 0.7849, 0.8001, 0.3407], ["Mg", 0.421, 0.1864, 0.7434], ["Mg", 0.649, 0.8408, 0.3094], ["O", 0.2835, 0.5161, 0.7234], ["Mg", 0.9667, 0.6547, 0.6991], ["Er", 0.7397, 0.802, 0.7653], ["Mg", 0.349, 0.6485, 0.3019], ["O", 0.2451, 0.3714, 0.6057], ["O", 0.2767, 0.777, 0.3157], ["O", 0.5871, 0.97, 0.6375], ["Er", 0.3826, 0.1409, 0.8533], ["O", 0.4302, 0.3328, 0.8862], ["N", 0.0919, 0.3009, 0.8855], ["O", 0.7037, 0.2747, 0.6092], ["O", 0.0964, 0.9747, 0.2777], ["O", 0.4881, 0.7376, 0.3643], ["Er", 0.7917, 0.2816, 0.5346], ["O", 0.5881, 0.765, 0.4715], ["H", 0.5308, 0.6511, 0.2316], ["H", 0.0966, 0.0019, 0.2428], ["H", 0.8254, 0.2711, 0.1954], ["H", 0.9683, 0.2772, 0.2034], ["H", 0.6346, 0.176, 0.901], ["H", 0.0595, 0.2927, 0.9224], ["H", 0.1607, 0.8826, 0.8952], ["H", 0.3896, 0.7741, 0.872]]}, "definitions": "The barrier for holes is the channel's valence edge less the insulator's, and that for electrons is the insulator's conduction edge less the channel's. By our own rule, the glass's valence edge passes over one filled level for every 20 anions, which in oxides usually puts it 0.2 to 0.7 eV under the highest, and with nitrogen can put it further. Its conduction edge passes over up to as many empty levels that are spread over fewer than ten atoms.", "run_times": ["r²SCAN and HSE06 on the channel in our DFT code, 2 runs (3 to 12 atoms): 24 to 45 s each on 16 vCPUs (AMD EPYC, Intel Xeon).", "melt, quench and vibrations of the glass with PET-MAD, 6 runs (111 atoms): 1,550 to 1,617 s each on 4 vCPUs (AMD EPYC).", "r²SCAN relaxation of the glass in our DFT code, 6 runs (111 atoms): 179 to 303 s each on 16 vCPUs (AMD EPYC, Intel Xeon).", "levels of the glass in our DFT code, once with HSE06 and twice with dielectric-dependent PBE0, 6 runs (111 atoms): 250 to 359 s each on 16 vCPUs (AMD EPYC).", "melt and quench of the film with PET-MAD, 16 runs (144 atoms): 1,059 to 2,500 s each on 4 vCPUs (AMD EPYC, Intel Xeon).", "relaxation of the sheet on the film with PET-MAD and D3, 16 runs (180 atoms): 201 to 595 s each on 4 vCPUs (AMD EPYC, Intel Xeon).", "r²SCAN+rVV10 relaxation of the stack in our DFT code, 16 runs (180 atoms): 109 to 325 s each on 16 vCPUs (AMD EPYC, Intel Xeon)."]}